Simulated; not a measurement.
{"formula": "Na2UMo2O10", "space_group": "P2_12_12_1", "property": "spin–orbit splittings at the band edges", "method": {"name": "r²SCAN with spin–orbit coupling", "program": "dft", "known_error": "In our tests on 11 semiconductors with no atom heavier than tellurium, r²SCAN's split-off energies were typically 5% under the measured ones (in Carrier and Wei, arXiv:cond-mat/0403409), while its gaps are usually too narrow, and its spin splittings have had only one test against measurement (Sakano et al., arXiv:1205.3005)."}, "notes": ["The bands, and so the gap, were made self-consistent with spin–orbit coupling, with no atom moved.", "Coordinates of k are in the reciprocal axes of the conventional cell.", "The remaining notes are on the crystal's structure and ground state.", "Where empty 5f levels set the gap, that in r²SCAN can be far narrower than a hybrid functional's, and we haven't tested it against measurement.", "With spin–orbit coupling a gap in r²SCAN is usually too narrow, so it needn't be nearer the real one than the gap without."], "caution": "The crystal's structure or ground state is in some doubt; see the notes after the results.", "values": {"r²SCAN_gap_without_the_coupling_eV": 2.66, "r²SCAN_gap_with_the_coupling_eV": 2.44, "valence_top_at": "zone-boundary point k = (0, 0, 0.5)", "conduction_bottom_at": "near k = (0.25, 0.33, 0)", "valence_spin_splitting_meV": 0, "valence_spin_splitting_coefficient_α_eV_Å": "under 0.05"}, "structure": {"cell": {"a": 7.181, "b": 11.442, "c": 12.029}, "sites": [["Na", "4a", 0.0694, 0.0499, 0.4246], ["Na", "4a", 0.0841, 0.561, 0.814], ["U", "4a", 0.1914, 0.7545, 0.2698], ["Mo", "4a", 0.0699, 0.3273, 0.5118], ["Mo", "4a", 0.1762, 0.7901, 0.5977], ["O", "4a", -0.012, 0.2065, 0.8238], ["O", "4a", 0.0059, 0.2552, 0.3843], ["O", "4a", 0.1114, 0.9112, 0.9381], ["O", "4a", 0.0963, 0.9321, 0.5848], ["O", "4a", 0.1082, 0.2111, 0.1689], ["O", "4a", 0.1232, 0.2139, 0.6119], ["O", "4a", 0.1483, 0.9077, 0.2897], ["O", "4a", 0.2113, 0.7299, 0.4633], ["O", "4a", 0.2365, 0.6006, 0.2481], ["O", "4a", 0.2339, 0.5871, 0.9856]], "relaxed_in": "r²SCAN", "starting_structure": "a measured one from the Crystallography Open Database"}, "ground_state": {"method": "r²SCAN", "program": "dft", "energy_above_hull_meV_per_atom": 2, "magnetic_order": "none"}, "notes_on_the_results": {"notes": ["Without the coupling, neither edge is a threefold level that lies clear of the other bands, so no split-off energy is given.", "Spins at the valence edge: the band's two branches lie within 1 meV of each other. Near the zone-boundary point k = (0, 0, 0.5) they have no splitting that is linear in k, or one with a coefficient under 0.05 eV Å. The fit gives about 0.022, which is too small to be resolved here.", "Spins at the conduction edge: none of the next 3 levels has a spin opposed to the edge's, so no splitting is given. The edge is a valley away from the k-points at which time reversal makes them meet, so it has no linear coefficient.", "The remaining notes are on the crystal's structure and ground state.", "The ground state's band edges weren't searched for again with spin–orbit coupling, so its gap with that may be too wide."]}, "run_times": {"this_property": ["r²SCAN+SOC single point with band energies (60 atoms, 12 k-points, with a search for the band edges over many further k-points): 12 min on 16 vCPUs (AMD EPYC)."]}}